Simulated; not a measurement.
{"formula": "Fe2RhAu", "space_group": "P4/mmm", "property": "plasma frequency and Fermi velocity", "method": {"name": "r²SCAN", "program": "The DFT code and BoltzTraP2 26.3.1", "known_error": "In our tests on 28 metals, its plasma frequencies missed the measured ones by 13% in the median and were mostly too high, most of all in the magnets Fe and FeSn, at 1.7 and 2.6 times the measured."}, "notes": ["BoltzTraP2 interpolated the bands from 322 irreducible k-points. The sums over the Fermi surface are at 300 K, without spin–orbit coupling. The plasma frequency is Drude's, unscreened. All electrons are taken to have one mean free path λ, which isn't calculated. Correlations that make electrons heavier are left out.", "These are the figures of the magnetic order that is given, and can change much with that order.", "The remaining notes are on the crystal's structure and ground state.", "r²SCAN puts the magnetic metals Cr, Fe and Co too low in energy beside many of their compounds, so one that has been made can seem unstable, most of all where that element is among its competing phases.", "The magnetic orders were compared without spin–orbit coupling, which is strong on Rh, and can change which is lowest.", "r²SCAN can give a metal moments that are too large, or that the real one lacks, and can choose the wrong order."], "structure": {"cell": {"a": 3.881, "c": 3.727}, "sites": [["Fe", "2e", 0, 0.5, 0.5], ["Rh", "1a", 0, 0, 0], ["Au", "1c", 0.5, 0.5, 0]], "relaxed_in": "r²SCAN", "starting_structure": "a calculated one from the Alexandria database"}, "values": {"plasma_frequency_eV": 6.06, "rms_fermi_velocity_1e5_m_per_s": 5.69, "resistivity_times_mean_free_path_1e-16_ohm_m2": 9.2, "lowest_plasma_frequency_eV": 5.94, "highest_plasma_frequency_eV": 6.3, "resistivity_times_mean_free_path_along_best_axis_1e-16_ohm_m2": 8.91, "resistivity_times_mean_free_path_along_worst_axis_1e-16_ohm_m2": 9.35, "spin_polarisation_of_current_percent": 36}, "ground_state": {"method": "r²SCAN", "program": "dft", "energy_above_hull_meV_per_atom": 97, "magnetic_order": "ferromagnetic"}, "notes_on_the_results": {"notes": ["The plasma frequency is 5.94 eV in the ab plane and 6.30 along c, with a root mean square of 6.06.", "The resistivity times λ is 9.35 × 10⁻¹⁶ Ω m² in the ab plane and 8.91 along c, with a harmonic mean of 9.20.", "The mean plasma frequency is 5.01 eV for the majority spin and 3.42 eV for the minority spin, which add in squares. In these sums the two spins have 0.13 and 0.48 states per eV and atom, with root-mean-square velocities of 10.0 and 3.63 × 10⁵ m/s. With one relaxation time, the current's spin polarisation is 36%, in favour of the majority spin."]}, "run_times": {"this_property": ["r²SCAN single point with band energies, 3 runs (4 atoms, 3,718 k-points, spin-polarised): from 15 s (bands at 322 k-points) to 22 s (bands at 320 k-points) on 16 vCPUs (Intel Xeon), summing to 53 s.", "BoltzTraP2, band interpolation and Boltzmann transport, 2 runs (4 atoms, 9 bands): 19 s (135 irreducible k-points) and 20 s (322 irreducible k-points) on 4 vCPUs (Intel Xeon).", "Together these used 17 vCPU-minutes."]}}